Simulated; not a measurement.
{"material": "amorphous Sb₅₁S₄₉", "family": "infrared chalcogenide glasses", "design": {"base": "Sb", "second": "S", "second_percent": 49, "third": null, "third_percent": 0, "fourth": null, "fourth_percent": 0}, "nominal_atomic_percent": {"S": 49.0, "Sb": 51.0}, "method": "One cell of this glass, which learned potentials quenched from the melt and DFT then relaxed. One cell's values scatter about the glass's. The melts were cooled under a load, which was chosen to bring six trial glasses near their measured densities. So fast a quench leaves more disorder than a real glass has, and the composition may really crystallise or unmix. VASP then calculated the cells in r²SCAN+rVV10 at one k-point, without spin. A cell counts as relaxed if no force is over 0.15 eV/Å. A learned potential proposes how the ions follow a strain or a field, and directions in which it slides are pinned. That can leave one cell's modulus a fifth too high. The moduli are Voigt's averages, an upper bound. Neighbours are counted within 0.4 Å of the sum of their covalent radii but not across four-membered rings, and their means are over the atoms. The mean bond length averages each kind of bond's median. The formation energy is from the elements' crystals and molecules, whose runs had their own cutoff and k-meshes, with no correction. The electrons' responses are plain r²SCAN's. The spectrum is of independent electrons on a finer mesh, with the empty bands raised by HSE06's shift. Tauc's line is fitted where α is 100,000 to 400,000 per cm. The index is at 1550 nm, from that spectrum alone. The index leaves out the defects' absorption, below the Tauc gap or under 0.25 eV in r²SCAN. A nearly gapless cell's index can be a fifth from the others'.", "check_against_measurements": {"summary": "Against measurements on chalcogenide films and glasses, this method's mean error, and its root-mean-square error in a change, were: density 3% low and 4% (32 cases, and 1 with no value); Young's modulus 14% low and 20% (32 cases); index 7% high and 11% (18 cases); dielectric constant κ 4% high and 24% (8 cases, and 2 with no value); Tauc gap 22% low and 29% (27 cases). Over amorphous materials of all sorts, they were 1% high and 2% for 50 bond lengths, and 1% high and 13% for 53 coordination numbers. Between like materials the Tauc gap did no better than predicting no change. There were too few cases to judge dielectric constant κ. No formation energy or thermal conductivity was compared.", "properties": {"density": {"bar": "met", "least_change_taken_as_resolved": "10%"}, "Young's modulus": {"bar": "missed, with an error in a change of 20%, against a bar of 13% and 44% for predicting no change", "least_change_taken_as_resolved": "22%"}, "refractive index": {"bar": "missed, with an error in a change of 11%, against a bar of 3.5% and 22% for predicting no change", "least_change_taken_as_resolved": "13%"}, "mean bond length": {"bar": "missed, with an error in a change of 2.7% among films, against a bar of 2% and 22% for predicting no change", "least_change_taken_as_resolved": "4%"}, "mean coordination number": {"bar": "missed, with an error in a change of 13% (15% among films), against a bar of 10% and 69% for predicting no change", "least_change_taken_as_resolved": "17%"}}, "failed": {"Tauc gap, between like materials": "an error in a change of 29%, against a bar of 9% and 24% for predicting no change"}}, "atoms_in_the_cell": {"S": 48, "Sb": 50}, "density_g_per_cm3": 4.601, "youngs_modulus_gpa": 21.227, "mean_coordination": 2.612, "mean_bond_length_angstrom": 2.603, "formation_energy_ev_per_atom": -0.125, "static_dielectric_constant": 28.419, "refractive_index": 3.56, "tauc_gap_ev": 0.964, "bulk_modulus_gpa": 19.519, "shear_modulus_gpa": 8.048, "electronic_dielectric_constant": 12.221, "hse06_gap_between_levels_at_gamma_ev": 0.879, "failures": [], "structure_from_the_learned_potential": {"cubic_cell_side_angstrom": 13.938, "positions_angstrom": {"S": [[2.747, 9.622, 11.681], [5.606, 11.79, 12.218], [7.198, 3.831, 6.204], [8.057, 7.56, 8.88], [7.769, 12.12, 0.979], [12.548, 10.512, 7.759], [12.662, 9.608, 4.059], [1.232, 3.678, 7.646], [3.407, 8.176, 3.274], [1.489, 6.986, 0.05], [6.505, 7.463, 5.037], [1.71, 3.066, 11.198], [13.835, 4.388, 0.953], [11.993, 12.905, 10.484], [1.318, 2.935, 3.734], [10.119, 13.022, 7.304], [7.075, 10.303, 7.17], [10.852, 2.507, 7.3], [11.248, 10.941, 1.454], [6.011, 0.964, 13.697], [10.15, 7.959, 5.823], [11.987, 8.038, 13.746], [13.172, 1.512, 12.709], [13.545, 13.924, 7.306], [4.617, 2.567, 8.398], [0.717, 10.098, 0.968], [2.53, 12.946, 13.742], [8.496, 11.099, 10.279], [4.931, 12.77, 8.364], [3.522, 5.952, 6.322], [1.389, 6.892, 9.49], [6.903, 0.896, 10.326], [1.467, 9.11, 6.13], [3.684, 11.376, 5.34], [4.045, 9.432, 8.591], [13.583, 6.115, 4.348], [9.174, 12.364, 4.122], [10.988, 8.607, 10.547], [4.961, 7.094, 13.549], [10.214, 1.595, 10.532], [6.708, 1.993, 3.206], [1.17, 13.384, 3.419], [11.648, 0.758, 4.294], [5.416, 3.886, 11.596], [12.182, 5.858, 8.129], [8.165, 5.385, 2.767], [3.606, 4.098, 1.215], [8.373, 4.058, 9.304]], "Sb": [[8.085, 6.025, 12.865], [3.295, 5.395, 13.06], [1.628, 10.194, 8.346], [4.261, 12.058, 1.65], [2.772, 1.706, 0.444], [1.989, 13.25, 10.613], [2.84, 4.232, 9.396], [12.921, 2.019, 6.014], [10.436, 6.153, 2.293], [1.117, 6.118, 6.977], [10.342, 9.026, 3.529], [2.513, 12.977, 7.744], [7.399, 3.412, 1.271], [13.929, 1.379, 10.328], [3.002, 8.926, 0.123], [1.516, 5.206, 2.638], [0.178, 12.317, 0.167], [7.527, 13.254, 12.647], [13.747, 11.386, 11.301], [10.702, 4.923, 13.591], [10.38, 4.909, 6.67], [3.578, 7.767, 10.294], [5.623, 6.956, 2.684], [6.121, 0.003, 6.605], [11.847, 4.449, 4.12], [9.164, 9.735, 8.246], [6.137, 4.598, 8.278], [3.984, 8.393, 5.737], [4.796, 1.535, 11.541], [13.081, 7.617, 11.522], [5.777, 12.084, 4.353], [10.057, 2.455, 0.875], [12.142, 4.925, 10.525], [10.859, 10.063, 12.984], [12.137, 12.302, 6.071], [3.357, 0.5, 3.038], [6.634, 9.838, 11.17], [9.602, 6.486, 10.447], [3.853, 1.647, 5.901], [8.157, 2.74, 11.401], [8.212, 8.846, 13.46], [2.107, 10.953, 3.295], [0.139, 2.039, 1.707], [9.868, 12.959, 1.854], [12.63, 8.472, 6.235], [6.564, 9.469, 1.736], [5.427, 3.681, 4.491], [9.446, 0.602, 5.508], [7.494, 9.767, 4.759], [11.02, 0.319, 12.41]]}}, "structure_relaxed_by_dft": {"cubic_cell_side_angstrom": 14.014, "positions_angstrom": {"S": [[2.541, 9.559, 11.742], [5.625, 11.733, 12.246], [7.208, 3.841, 6.33], [8.183, 7.493, 8.935], [7.935, 12.038, 0.854], [12.606, 10.554, 7.804], [12.676, 9.81, 4.129], [1.266, 3.722, 7.691], [3.443, 8.21, 3.356], [1.499, 7.03, 0.112], [6.557, 7.619, 4.926], [1.585, 3.002, 11.243], [13.958, 4.434, 0.882], [12.073, 13.013, 10.592], [1.264, 3.079, 3.764], [10.081, 13.085, 7.324], [7.061, 10.179, 7.169], [10.896, 2.555, 7.328], [11.369, 10.917, 1.445], [6.159, 0.892, 13.807], [10.276, 7.976, 5.848], [12.118, 8.111, 13.78], [13.241, 1.48, 12.774], [13.552, 13.998, 7.395], [4.571, 2.548, 8.487], [0.768, 10.15, 0.992], [2.577, 13.016, 13.794], [8.575, 11.082, 10.334], [4.938, 12.758, 8.409], [3.726, 6.028, 6.409], [1.348, 6.997, 9.373], [6.817, 0.887, 10.434], [1.539, 9.139, 6.116], [3.846, 11.464, 5.314], [4.028, 9.571, 8.695], [13.568, 6.345, 4.165], [9.298, 12.464, 4.062], [11.048, 8.617, 10.558], [4.93, 7.088, 13.513], [10.178, 1.62, 10.705], [6.79, 2.011, 3.268], [1.213, 13.484, 3.462], [11.73, 0.78, 4.353], [5.345, 3.837, 11.675], [12.331, 5.912, 8.092], [8.214, 5.41, 2.857], [3.654, 4.104, 1.241], [8.382, 4.02, 9.398]], "Sb": [[8.191, 6.049, 12.948], [3.238, 5.377, 13.15], [1.632, 10.258, 8.341], [4.237, 12.248, 1.583], [2.807, 1.779, 0.503], [1.924, 13.307, 10.599], [2.795, 4.189, 9.534], [12.997, 2.033, 6.098], [10.497, 6.153, 2.392], [1.315, 6.148, 6.941], [10.402, 9.093, 3.569], [2.537, 12.999, 7.746], [7.515, 3.455, 1.353], [13.819, 1.236, 10.32], [3.024, 8.967, 0.086], [1.471, 5.348, 2.622], [0.208, 12.359, 0.164], [7.559, 13.224, 12.596], [13.826, 11.433, 11.368], [10.814, 4.951, 13.782], [10.468, 4.995, 6.683], [3.532, 7.823, 10.307], [5.609, 6.99, 2.692], [6.166, 0.045, 6.767], [12.006, 4.49, 4.158], [9.17, 9.746, 8.241], [6.14, 4.588, 8.398], [4.104, 8.512, 5.772], [4.739, 1.476, 11.797], [13.17, 7.7, 11.548], [5.894, 12.359, 4.368], [10.166, 2.477, 0.956], [12.216, 4.962, 10.414], [10.853, 10.094, 13.095], [12.151, 12.358, 6.156], [3.396, 0.56, 3.086], [6.696, 9.8, 11.176], [9.702, 6.51, 10.55], [3.881, 1.732, 6.062], [8.065, 2.731, 11.513], [8.216, 8.86, 13.589], [2.164, 11.086, 3.314], [0.146, 2.126, 1.751], [9.975, 12.963, 1.76], [12.74, 8.54, 6.243], [6.475, 9.523, 1.706], [5.481, 3.681, 4.567], [9.524, 0.627, 5.512], [7.572, 9.95, 4.633], [11.048, 0.358, 12.576]]}}, "run_times": ["melt and quench on a learned NEP in LAMMPS, and an anneal on PET-MAD-S 1.6, 6 runs (98 to 102 atoms): 1,116 to 1,176 s each on 4 vCPUs (AMD EPYC).", "r²SCAN+rVV10 relaxation in VASP, 6 runs (98 to 102 atoms): 491 to 2,102 s each on 16 vCPUs (AMD EPYC, Intel Xeon).", "r²SCAN response to a field in VASP, 2 runs (98 to 102 atoms): 1,915 to 2,545 s each on 16 vCPUs (AMD EPYC).", "r²SCAN+rVV10 force constants in VASP, 2 runs (98 to 102 atoms): 642 to 968 s each on 16 vCPUs (AMD EPYC).", "r²SCAN+rVV10 elastic constants in VASP, 6 runs (98 to 102 atoms): 808 to 1,222 s each on 16 vCPUs (AMD EPYC).", "HSE06 levels in VASP, 4 runs (98 to 102 atoms): 150 to 200 s each on 16 vCPUs (AMD EPYC, Intel Xeon).", "r²SCAN optical spectrum in VASP, 4 runs (98 to 102 atoms): 401 to 759 s each on 16 vCPUs (AMD EPYC, Intel Xeon).", "r²SCAN response to a field in VASP, with no result, 2 runs: 6,094 to 6,152 s each on 16 vCPUs (AMD EPYC)."]}